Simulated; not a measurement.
{"formula": "CdMoF6", "space_group": "R-3", "property": "refractive index and optical absorption", "method": {"name": "r²SCAN+U by independent particles, moved to HSE06's gap, without excitons, local fields, phonons or spin–orbit coupling", "program": "dft", "known_error": "We have no test on magnets, and in our tests on 54 other crystals with direct gaps over 1.2 eV, it missed the refractive index measured below the gap by 3% on average."}, "notes": ["In a magnet one shift for all transitions is crude, and those within an ion's own shell, which colour many such crystals, are missing.", "The onsets share the error of HSE06's gap. In our one test on a magnet of a 4d or 5d metal HSE06's gap was about 2 eV wider than the measured one, and in 44 magnetic insulators of 3d metals it missed by 0.7 eV on average.", "The remaining notes are on the crystal's structure and ground state.", "The gap in r²SCAN+U may be too narrow, but a U on Mo or W can also open a gap in a crystal that is really a metal.", "r²SCAN+U can choose the wrong magnetic order, or give one to a crystal that really has none."], "caution": "Some of these results are doubtful; see the notes after them.", "structure": {"cell": {"a": 5.215, "c": 15.041}, "sites": [["Cd", "3a", 0, 0, 0], ["Mo", "3b", 0, 0, 0.5], ["F", "18f", 0.027, 0.3709, 0.2453]], "relaxed_in": "r²SCAN+U (U = 2.7 eV on Mo)", "starting_structure": "a calculated one, made by putting other elements into a structure from the Materials Project or the Crystallography Open Database and relaxing it with the learned potential PET-OMat"}, "values": {"refractive_index_at_long_wavelengths": 1.59, "electronic_permittivity": 2.54, "refractive_index_at_589_nm": 1.62, "refractive_index_at_589_nm_by_polarisation": {"across c": 1.61, "along c": 1.63}, "birefringence_at_long_wavelengths": 0.021, "birefringence_at_589_nm": 0.026, "abbe_number": null, "onset_of_direct_absorption_at_1_per_μm_eV": 4.84, "onset_above_band_gap_eV": 2.58, "onset_of_direct_absorption_at_10_per_μm_eV": 5.65, "direct_absorption_at_589_nm_per_μm": 0, "efficiency_of_an_ideal_solar_cell_0.5_μm_thick_by_direct_absorption_percent": 1.8}, "ground_state": {"method": "r²SCAN+U", "program": "dft", "energy_above_hull_meV_per_atom": 0, "magnetic_order": "ferromagnetic", "kind_of_order_is_decided_in_this_method": false}, "notes_on_the_results": {"notes": ["Every transition is moved up by 0.39 eV, which makes the least direct gap 2.30 eV, as in HSE06. The band gap in HSE06 is 2.27 eV, and without phonons nothing is absorbed between the two.", "The transition across r²SCAN+U's least direct gap, at Γ, is forbidden or nearly so: its Kane energy 2|p|²/m is under 0.01 eV. No transition at that point up to 3.0 eV higher has a mean Kane energy of 1 eV.", "Direct absorption that is under 1 per μm, but can still matter in a thick piece, begins at the least direct gap of 2.30 eV.", "Some polarisation reaches 1 per μm at 2.43 eV, but from 2.44 to 4.83 eV none does, and only at 4.85 eV do they all. By axis, it is first reached at 4.84 eV across c and 2.43 eV along c. In between, the strongest absorption falls back to 0.00 per μm, at 2.80 eV.", "Up to 9 eV, the mean ε₂, smoothed by 0.1 eV, has 5 peaks, of which the lowest in energy and the most prominent are 0.30 at 5.2 eV, 1.6 at 5.9 eV, 1.3 at 7.0 eV and 2.3 at 8.2 eV.", "The mean index rises by 0.0102 from 656 to 486 nm, for an Abbe number of 60.7, which doesn't count, since the crystal absorbs at or near those wavelengths.", "Sunlight (AM1.5G) offers 9.5 mA/cm² above the band gap of 2.27 eV, of which a film 500 nm thick on a mirror, with no reflection at its front, absorbs 1.0. With only the radiative loss of a perfect absorber with that gap, a film's efficiency would be 1.8%.", "A weaker band lies below the main absorption, and the onset at 1 per μm may be either's.", "The remaining notes are on the crystal's structure and ground state.", "The magnetic order is undecided, since the lowest states are too close to rank with confidence.", "The gap depends on the order: in r²SCAN+U and on the same k-points, another state, with opposed spins and no net moment, has a gap that is 0.06 eV wider."]}, "run_times": {"this_property": ["HSE06 single point with band energies, 2 runs (8 atoms, 4×4×4 k-mesh, bands at 1 k-point, spin-polarised): 15 to 16 s each on 16 vCPUs (AMD EPYC).", "PBEsol+U single point, 2 runs (8 atoms, 25 k-points, spin-polarised): 3 s each on 4 vCPUs (AMD EPYC).", "PBEsol+U search for the lowest filling of the orbitals (8 atoms, 25 k-points, spin-polarised, light settings): 7 s on 4 vCPUs (AMD EPYC).", "r²SCAN+U single point with independent-particle optics (8 atoms, 400 k-points, 70 bands, k·p interpolation between the k-points, spin-polarised): 63 s on 4 vCPUs (AMD EPYC).", "r²SCAN+U single point with independent-particle optics (8 atoms, 400 k-points, 1 k-point for the optics, 18 empty bands, spin-polarised): 20 s on 4 vCPUs (AMD EPYC).", "Together these used 15 vCPU-minutes."]}}